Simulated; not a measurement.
{"formula": "K4As2Se5", "space_group": "P2_1/c", "property": "relaxed structure and formation energy", "method": {"name": "r²SCAN+rVV10", "program": "dft"}, "notes": ["A learned potential took the relaxation's first steps, and DFT finished it. No distortion of lower symmetry was looked for, except any that an order of spins or orbitals brings, so the crystal may be unstable against one.", "The hull is built from a list of measured and predicted phases of these elements, in the same method. Most of those were relaxed by a learned potential and then loosely by DFT, which in a few left the potential's cell as it was.", "A label such as K1 counts that element's sites, in the structure's order.", "The formation energy is relative to bcc K, grey As and trigonal Se.", "Our list of phases has no other structure of this formula, so none was compared.", "The gap in r²SCAN+rVV10 is typically 20 to 30% too narrow, by our tests."], "structure": {"cell": {"a": 7.605, "b": 22.793, "c": 9.561, "beta": 122.3}, "sites": [["K", "4e", 0.2368, 0.155, 0.4908], ["K", "4e", 0.2484, 0.5397, 0.996], ["K", "4e", 0.2489, 0.5474, 0.496], ["K", "4e", 0.2539, 0.7453, 0.4985], ["As", "4e", 0.1535, 0.1428, 0.859], ["As", "4e", 0.3558, 0.148, 0.1735], ["Se", "4e", 0.1994, 0.6431, 0.7333], ["Se", "4e", 0.2368, 0.2303, 0.7776], ["Se", "4e", 0.2429, 0.0614, 0.7593], ["Se", "4e", 0.2632, 0.0581, 0.2391], ["Se", "4e", 0.3006, 0.6421, 0.2602]], "relaxed_in": "r²SCAN+rVV10", "before_relaxation": {"source": "a calculated one from the Materials Project", "space_group": "P2_1/c", "cell": {"a": 7.703, "b": 22.975, "c": 9.683, "beta": 122.27}, "sites": [["K", "4e", 0.2336, 0.1555, 0.4914], ["K", "4e", 0.2491, 0.5412, 0.9951], ["K", "4e", 0.2493, 0.5473, 0.4977], ["K", "4e", 0.2527, 0.7451, 0.4965], ["As", "4e", 0.1567, 0.1432, 0.8609], ["As", "4e", 0.3555, 0.1486, 0.1719], ["Se", "4e", 0.1916, 0.6438, 0.7301], ["Se", "4e", 0.2387, 0.2299, 0.7797], ["Se", "4e", 0.2423, 0.0622, 0.7605], ["Se", "4e", 0.2638, 0.0598, 0.239], ["Se", "4e", 0.3046, 0.6421, 0.2614]]}}, "values": {"formation_energy_eV_per_atom": -0.951, "energy_above_hull_meV_per_atom": 0, "cohesive_energy_eV_per_atom": 3.07, "band_gap_eV": 1.55, "gap_is_direct": false, "least_direct_gap_eV": 1.58, "density_g_per_cm3": 3.32, "volume_Å3_per_atom": 31.84, "magnetic_order": "none", "dimensions_of_bonding": 3, "is_polar": false, "nearest_neighbours_Å": {"As–Se": 2.33, "K–Se": 3.21}, "neighbours": {"K1 and K4": "6 Se at 3.23 to 3.65 Å and 1 As at 3.60 to 3.82 Å [more As from 3.91 Å]", "K2 and K3": "6 Se at 3.21 to 3.43 Å [KSe₆ octahedron, angles 72 to 101°]", "As1": "3 Se (1 at 2.33 and 2 at 2.35 Å) and 1 As at 2.54 Å", "As2": "2 Se at 2.34 and 2.36 Å, 1 As at 2.54 Å and 3 K (1 at 3.60, 1 at 3.82 and 1 at 3.87 Å)", "Se1, Se3, Se4 and Se5": "1 As at 2.33 to 2.36 Å and 5 K at 3.21 to 3.65 Å", "Se2": "1 As at 2.35 Å and 4 K at 3.23 to 3.31 Å"}, "lowest_mixture_of_other_formulas": [{"formula": "K3AsSe3", "space_group": "P2_13", "share_of_atoms": 0.636, "formation_energy_eV_per_atom": -1.073, "structure_is_from": "the Materials Project"}, {"formula": "KAsSe2", "space_group": "Cc", "share_of_atoms": 0.364, "formation_energy_eV_per_atom": -0.713, "structure_is_from": "the Materials Project"}], "energy_above_that_mixture_meV_per_atom": -9}, "notes_on_the_results": {"notes": ["The relaxed crystal is itself among the listed phases, one from the Materials Project, and the Materials Project or the COD lists a sample in its space group.", "No moments survive from a start with parallel spins.", "The band gap is indirect, from a point near k = (0.27, 0, 0.07) to a point near k = (0.1, 0, 0.02). At their nearest, the two edges' k-points lie 0.18 Å⁻¹ apart. The least direct gap lies at a point near k = (0.13, 0, 0.03). Here k is in the reciprocal axes of the conventional cell."], "on_the_method": {"known_error": "On compounds with a large volume per atom in our tests, it missed measured formation enthalpies by 0.06 eV per atom and volumes by 1.7% on average. Its competing phases and elements may have used any of our builds. Put on one zero, their energies agreed within 0.13 meV per atom in nine of ten, but about one magnetic run in fifty ended in another state."}}, "run_times": {"relaxation_and_ground_state": ["The learned potential PET-MAD, first guess at the structure, which DFT may not use (44 atoms): 11 s on 4 vCPUs (AMD EPYC).", "r²SCAN+rVV10 single point, 2 runs (44 atoms): 14 s (9 k-points, spin-polarised) and 17 s (30 k-points) on 16 vCPUs (AMD EPYC).", "r²SCAN+rVV10 relaxation (44 atoms, 9 k-points, 6 steps): 16 s on 16 vCPUs (AMD EPYC).", "r²SCAN+rVV10 single point with band energies, 2 runs (44 atoms, 9 k-points): 23 s (bands at 33 k-points) and 55 s (bands at 55 k-points) on 16 vCPUs (AMD EPYC).", "Together these used 34 vCPU-minutes."]}}